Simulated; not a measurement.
{"formula": "SrCa3Ru4O12", "space_group": "Pm", "property": "Bader charges", "method": {"name": "r²SCAN, with Bader's analysis of the density", "program": "our DFT code", "known_error": "In our tests on over 100 crystals, our DFT code's and VASP's mean charges of an element differed by 0.01 e in the median, and by about 0.3 e at most, in perchlorates, where our DFT code's match a calculation with all the electrons."}, "notes": ["A Bader charge is not an oxidation state: in a salt it's usually smaller, and in an alloy it also counts how the atoms share the space.", "Our own script averages the atoms' charges, and gives any maximum of the density on a bond between two like atoms of a non-metal or metalloid to those atoms.", "Electrons between the atoms, as in an electride, count as an atom's unless the density has a maximum there.", "The remaining notes are on the crystal's structure and ground state.", "Without a U, r²SCAN can turn an insulating oxide or halide with moments into a metal.", "r²SCAN can give a metal moments that are too large, or that the real one lacks, and can choose the wrong order."], "caution": "The crystal's structure or ground state is in some doubt; see the notes after the results.", "structure": {"cell": {"a": 5.409, "b": 7.715, "c": 5.54, "beta": 89.96}, "sites": [["Sr", "1a", -0.0012, 0, -0.0011], ["Ca", "1a", 0.4767, 0, 0.508], ["Ca", "1b", 0.5036, 0.5, 0.4032], ["Ca", "1b", 0.9784, 0.5, 0.8992], ["Ru", "2c", 0.49, 0.2527, 0.956], ["Ru", "2c", 0.9916, 0.2522, 0.4551], ["O", "1a", 0.5565, 0, 0.9287], ["O", "1a", 0.9018, 0, 0.4492], ["O", "1b", 0.0808, 0.5, 0.4749], ["O", "1b", 0.4006, 0.5, 0.984], ["O", "2c", 0.1984, 0.2156, 0.7448], ["O", "2c", 0.2936, 0.2074, 0.2553], ["O", "2c", 0.6952, 0.299, 0.6622], ["O", "2c", 0.7894, 0.2973, 0.1602]], "relaxed_in": "r²SCAN", "starting_structure": "a calculated one from the Materials Project"}, "values": {"mean_charges_e": {"Sr": 1.61, "Ca": 1.61, "Ru": 1.83, "O": -1.15}, "mean_basin_volumes_Å3": {"Sr": 14.6, "Ca": 11.3, "Ru": 10.6, "O": 11.7}}, "ground_state": {"method": "r²SCAN", "program": "our DFT code", "energy_above_hull_meV_per_atom": 8, "magnetic_order": "ferromagnetic"}, "notes_on_the_results": {"notes": ["The remaining notes are on the crystal's structure and ground state.", "The ground state leaves out spin–orbit coupling, which is strong on Ru, and can change or remove the moments, and with them the order and any gap."]}, "run_times": {"this_property": ["Our DFT code, r²SCAN single point with Bader charges (20 atoms, 480 k-points, spin-polarised): 2.5 min on 16 vCPUs (AMD EPYC)."]}}